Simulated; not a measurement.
{"formula": "CeWO4Br", "space_group": "Pc", "property": "Bader charges", "method": {"name": "r²SCAN+U (U = 1 eV on Ce and 3 eV on W), with Bader's analysis of the density", "program": "our DFT code", "known_error": "In our tests on over 100 crystals, our DFT code's and VASP's mean charges of an element differed by 0.01 e in the median, and by about 0.3 e at most, in perchlorates, where our DFT code's match a calculation with all the electrons."}, "notes": ["Sites are numbered by element in the order of the structure's list, and are given only where an element's atoms differ by 0.05 e or more.", "A Bader charge is not an oxidation state: in a salt it's usually smaller, and in an alloy it also counts how the atoms share the space.", "Our own script averages the atoms' charges, and gives any maximum of the density on a bond between two like atoms of a non-metal or metalloid to those atoms.", "The values leave out spin–orbit coupling.", "The remaining notes are on the crystal's structure and ground state.", "In our tests on UO₂, CeO₂ and CeF₃, the gap in r²SCAN+U was about 1 to 3 eV too narrow (against the measured gaps in Chen and Kaltsoyannis, J. Phys. Chem. C 126, 11426, 2022; Lukens et al., Chemical Science, 2023; and Itoh et al., Journal of Luminescence, 2009).", "With spin–orbit coupling a gap in r²SCAN+U is usually too narrow, so it needn't be nearer the real one than the gap without.", "r²SCAN+U can choose the wrong magnetic order, or give one to a crystal that really has none."], "caution": "The crystal's structure or ground state is in some doubt; see the notes after the results.", "values": {"mean_charges_e": {"Ce": 2.22, "W": 3.12, "O": -1.16, "Br": -0.71}, "charges_of_unlike_sites_e": {"O1": -1.19, "O2": -1.18, "O3": -1.19, "O4": -1.08, "O5": -1.08, "O6": -1.19, "O7": -1.19, "O8": -1.18}, "mean_basin_volumes_Å3": {"Ce": 17.9, "W": 10.0, "O": 14.2, "Br": 31.0}}, "structure": {"cell": {"a": 9.887, "b": 5.985, "c": 7.812, "beta": 90.03}, "sites": [["Ce", "2a", 0, 0.0522, 0], ["Ce", "2a", 0.4383, 0.4475, 0.2489], ["W", "2a", 0.5775, 0.0019, 0.0244], ["W", "2a", 0.861, 0.4967, 0.7744], ["O", "2a", 0.4927, 0.2692, 0.5256], ["O", "2a", 0.4954, 0.2641, 0.9683], ["O", "2a", 0.5644, 0.0604, 0.2522], ["O", "2a", 0.6847, 0.5018, 0.2468], ["O", "2a", 0.7538, 0.0076, 0.4979], ["O", "2a", 0.8737, 0.439, 0.0025], ["O", "2a", 0.9438, 0.2309, 0.276], ["O", "2a", 0.9455, 0.2361, 0.7192], ["Br", "2a", 0.1941, 0.4942, 0.9975], ["Br", "2a", 0.2444, 0.0042, 0.2482]], "relaxed_in": "r²SCAN+U (U = 1 eV on Ce and 3 eV on W)", "starting_structure": "a measured one from the Crystallography Open Database"}, "ground_state": {"method": "r²SCAN+U", "program": "our DFT code", "energy_above_hull_meV_per_atom": 0, "magnetic_order": "ferromagnetic", "kind_of_order_is_decided_in_this_method": false}, "notes_on_the_results": {"notes": ["The remaining notes are on the crystal's structure and ground state.", "The magnetic order is undecided, since the lowest states are too close to rank with confidence."]}, "run_times": {"this_property": ["Our DFT code, r²SCAN+U single point with Bader charges (28 atoms, 90 k-points, spin-polarised): 6.8 min on 16 vCPUs (Intel Xeon)."]}}